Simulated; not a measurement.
{"material": "amorphous Co₆₂B₂₆Si₁₂", "nominal_atomic_percent": {"B": 26.0, "Co": 62.0, "Si": 12.0}, "how_its_cells_were_made": "The learned potential PET-OMat-S 1.0 cooled 4 melts of about 100 atoms (starting temperature 2300 to 2800 K) at 64 to 76 K/ps, with its pressure corrected to DFT's, to 45% of their starting temperature, and then to 300 K in a few ps. VASP, in r²SCAN at one k-point, with collinear spin from a ferromagnetic start, then relaxed each glass's atoms and volume at 0 K. So fast a quench leaves more disorder than a real glass has, and the composition may really crystallise or unmix.", "cell": "Number 2 of 4. One cell's values scatter about the glass's.", "atoms_in_the_cell": {"B": 26, "Co": 62, "Si": 12}, "structure": {"method": "A learned potential's quench, relaxed in r²SCAN by VASP.", "cubic_cell_side_angstrom": 9.783, "positions_angstrom": {"B": [[2.45, 5.3, 1.62], [0.3, 2.26, 5.83], [0.61, 2.85, 2.63], [5.32, 0.58, 4.34], [4.16, 9.58, 1.58], [6.27, 3.24, 7.56], [8.97, 2.82, 9.19], [7.87, 1.5, 5.32], [3.96, 6.29, 9.04], [6.1, 7.59, 5.95], [8.36, 8.37, 3.32], [9.62, 9.63, 8.43], [3.04, 7.88, 9.05], [1.8, 0.18, 3.24], [1.95, 1.63, 2.2], [4.57, 0.36, 7.28], [8.51, 5.03, 1.82], [6.36, 6.65, 7.57], [1.25, 4.96, 6.93], [1.68, 1.25, 6.41], [8.73, 4.39, 0.17], [3.29, 3.09, 4.57], [4.98, 2.34, 4.71], [7.64, 6.4, 8.88], [1.42, 6.51, 3.77], [8.88, 8.22, 5.03]], "Co": [[9.49, 4.0, 6.35], [8.33, 0.96, 9.74], [6.89, 5.24, 0.68], [7.99, 7.27, 6.54], [7.15, 9.33, 4.82], [6.98, 3.12, 9.52], [7.73, 4.77, 7.71], [6.09, 8.79, 7.59], [9.22, 6.3, 3.14], [2.04, 9.45, 1.34], [6.01, 5.5, 5.92], [7.21, 4.57, 3.2], [7.97, 2.28, 7.39], [4.94, 4.18, 4.05], [5.7, 1.32, 1.23], [3.88, 1.18, 3.07], [5.77, 7.15, 9.46], [5.42, 4.97, 8.32], [2.06, 3.27, 6.21], [6.01, 1.26, 6.11], [6.99, 3.41, 5.51], [5.54, 8.88, 2.93], [9.62, 6.32, 7.95], [3.22, 1.85, 7.95], [7.41, 7.54, 1.68], [0.44, 8.55, 6.66], [0.64, 4.5, 1.54], [8.38, 2.9, 1.73], [0.01, 0.82, 2.54], [7.0, 7.01, 4.11], [3.27, 5.86, 3.27], [6.58, 2.04, 3.58], [4.32, 6.94, 7.16], [4.64, 8.93, 5.52], [1.51, 7.1, 1.86], [0.99, 8.17, 9.14], [0.77, 2.14, 0.59], [4.63, 3.39, 6.49], [3.81, 7.5, 1.14], [1.13, 4.47, 4.15], [0.55, 4.17, 8.73], [0.4, 1.73, 7.87], [2.85, 9.06, 7.32], [7.61, 0.26, 2.29], [3.17, 8.44, 3.24], [3.57, 1.29, 5.65], [0.39, 6.35, 5.55], [9.56, 0.51, 5.05], [2.64, 7.26, 5.3], [8.98, 2.78, 4.14], [9.24, 6.39, 0.47], [1.63, 1.95, 4.2], [5.97, 1.25, 8.5], [8.22, 8.3, 9.04], [2.06, 6.04, 9.63], [4.26, 5.04, 0.82], [4.23, 9.5, 9.34], [0.64, 8.36, 3.8], [2.87, 3.49, 2.51], [3.3, 1.69, 0.71], [3.05, 4.69, 7.92], [8.15, 0.04, 7.06]], "Si": [[5.56, 3.47, 1.92], [5.59, 6.26, 2.33], [6.43, 9.2, 0.32], [4.7, 3.02, 9.26], [8.24, 5.3, 5.06], [3.44, 5.12, 5.62], [2.4, 3.68, 0.12], [1.99, 6.89, 7.42], [1.84, 0.48, 9.05], [2.15, 9.43, 5.16], [9.49, 8.6, 1.36], [4.76, 6.95, 4.5]]}}, "density": {"method": "The volume that VASP's r²SCAN gave after the learned potential's quench.", "known_error": "Against 31 measured amorphous metals it was 3% high on average, and its root-mean-square error in a change was 9%.", "g_per_cm3": 7.58}}